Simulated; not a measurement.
{"material": "A free film of polar orthorhombic (Pca2₁) ZrO2 with (001) faces, 2 layers of cations thick, at its crystal's own lattice, with 2 × (H2O taken up) on each face of the cell, with 1 × (H⁺ taken off on the polarisation's positive face and H⁺ added on its negative one) in the cell", "series": ["A free film of polar orthorhombic (Pca2₁) ZrO2 with (001) faces, at its crystal's own lattice, with 2 × (H2O taken up) on each face of the cell, with 1 × (H⁺ taken off on the polarisation's positive face and H⁺ added on its negative one) in the cell. What changes is the thickness.", "A free film of a compound in the phase polar orthorhombic (Pca2₁) with (001) faces, 2 layers of cations thick, at its crystal's own lattice, with 2 × (H2O taken up) on each face of the cell, with 1 × (H⁺ taken off on the polarisation's positive face and H⁺ added on its negative one) in the cell. What changes is the compound.", "A free film of polar orthorhombic (Pca2₁) ZrO2 with (001) faces, 2 layers of cations thick, at its crystal's own lattice, with 2 × (H2O taken up) on each face of the cell. What changes is what cancels the polarisation's bound charge."], "method": "Plane-wave PAW DFT in VASP 6.6.1, with static nuclei and a 600 eV cutoff, on a neutral periodic film of Zr4O12H8 with 14 Å of vacuum and a dipole correction. It was cut from the crystal's r²SCAN+rVV10 structure (indexed on a cell of 5.273, 5.062 and 5.085 Å at 90.0°, 90.0° and 90.0°), with a face of 5.062 × 5.273 Å at 90.0°. Energies are on a 2×2 k-mesh that is shifted off Γ. Levels are on a 2×2 one with Γ, which can miss a band's edge, and so are HSE06's energies, as differences from r²SCAN+rVV10's. One-shot HSE06 is HSE06's energy and levels on r²SCAN+rVV10's orbitals, without self-consistency. There is no vibrational energy, substrate or electrode. The learned potential PET-MAD, with an electrostatic term of ours, relaxed 1086 arrangements of a face on 1 cut of the crystal, with the inside held, and then 43 whole films. It also relaxed 2 starts made from the forms that like films take at another thickness or strain, in a smaller cell or in a like compound. With steps from PET-MAD, r²SCAN+rVV10 relaxed 6 structures, and this is the lowest that keeps the phase. The others ended +0.01, +0.01, +0.02, +0.10 and +0.11 eV from it. No larger cell was searched, and no other phase unless this film or a like one fell into it. Every atom was free, with no symmetry. The other functionals' values are single points on that structure and on its crystal's. By our own marks, a film keeps its phase if at most a twentieth of its middle layers' bonds break, as few are new, and as vectors they lie within 0.35 Å of the crystal's on average. A bond that moves by over 1.2 Å counts as broken.", "known_errors": ["We have no measured energy for this sort of ending.", "The crystals' ionisation energies in HSE06, one-shot or self-consistent, against 9 from photoemission on oxides and GaN: 7% off on average (our mark is 10%), and 3 are too large in size; the changes between them are 71% off (mark 50%), and 24 of 27 go the right way. This missed our marks.", "A search with twice the effort, from another seed, found a lower form, by over 0.02 J/m², in 3 of 34 films with an ending or moved ions that keep their phase. The largest gain was 0.09 J/m², or 8% of their mean surface energy.", "The records give the forms so found, but a film with no such start may have missed as much.", "With hydrogen on the faces, the levels depend on which of several nearly tied arrangements is lowest. In 33 of our first 94 watered films with several forms, those within 0.1 eV of each other differed by over 0.5 eV in the vacuum's step, and by up to 1.9 eV, or 30% of an ionisation energy.", "In PBEsol, Quantum ESPRESSO's energies for each area differ from VASP's by 1.1% on average, in 82 of our bare films.", "On average over the 319 of our bare ZrO2 films that had both, one-shot HSE06 differs from self-consistent HSE06 by 0.2% in the energy for each area, +0.05 eV (+0.6%) in the ionisation energy and +0.12 eV (+2.4%) in the gap."], "doubts": ["Some of these results are doubtful; see the notes after them."], "thickness_at_the_crystal's_density_nm": 0.51, "r²SCAN+rVV10_phase": "Of the 14 bonds that its middle has as cut, it has broken 0, and it has made 0 new. As vectors they lie 0.08 Å from the crystal's. The coordination there is 6.7. So it keeps its phase.", "energies": {"about": "The film's energy over that of its crystal and the gases, for the area of its two faces, so it's their mean. The cell takes up 4 H2O, as free molecules at 0 K.", "surface_energy_J_per_m2": {"r²SCAN+rVV10": -0.184, "r²SCAN": -0.213, "PBEsol": -0.271, "LDA": -0.588, "one-shot HSE06": -0.09, "HSE06": -0.095}, "the_compound's_usual_phase": "monoclinic (P2₁/c)", "the_film's_energy_over_that_phase's_crystal_and_the_gases_meV_per_cation": {"r²SCAN+rVV10": -118.4, "r²SCAN": -127.5, "PBEsol": -173.4, "LDA": -449.6, "one-shot HSE06": -12.4, "HSE06": -16.4}, "its_own_crystal's_part_of_that_meV_per_cation": {"r²SCAN+rVV10": 34.8, "r²SCAN": 50.0, "PBEsol": 52.3, "LDA": 40.1, "one-shot HSE06": 62.4, "HSE06": 62.7}, "coverage": "7.49 × (H2O taken up) per nm²", "energy_of_the_change_from_the_bare_film_eV": {"for": "the whole cell", "r²SCAN+rVV10": -5.808, "r²SCAN": -5.104, "PBEsol": -5.12, "LDA": -7.122, "one-shot HSE06": -4.182, "HSE06": -4.203, "methods_agree_on_the_sign": "yes"}}, "r²SCAN+rVV10_stress": {"about": "The film's stress beyond its crystal's, as the mean of its two faces. It's positive where a face would shrink, and x is along the cell's first axis.", "surface_stress_N_per_m": {"xx": 0.01, "yy": -1.16, "xy": -0.4}}, "r²SCAN+rVV10_polarisation": {"the_crystal's_bound_charge_by_formal_charges": "0.91 e on each face of the cell (55 μC/cm²), positive on the bottom", "opposite_charge_of_the_moved_ions_e": 1, "cations'_mean_shift_against_the_anions_along_x_y_and_the_normal_A": {"in_the_crystal": [0.0, 0.0, -0.289], "in_the_film's_middle": [0.023, 0.025, -0.303]}, "about_that_shift": "The film's is only rough, and can be about 0.1 Å off. It's taken from the anions that are bonded to its middle cations, so it weighs them unevenly and takes in the next layers too."}, "levels_eV": {"the_top's_vacuum_over_the_bottom's": {"r²SCAN+rVV10": -0.35, "r²SCAN": -0.35, "PBEsol": -0.33, "LDA": -0.35, "HSE06": -0.39}, "about_the_edges": "Against the vacuum beside each face. The film's own edges are its last filled and first empty levels, wherever in the film they lie. The crystal's edges are those of the bulk, placed by the mean potential at the middle layers' cations, so they leave out surface states and confinement.", "the_film's_own_edges": {"r²SCAN+rVV10": {"top": {"ionisation_energy": 5.76, "electron_affinity": 1.32}, "bottom": {"ionisation_energy": 6.12, "electron_affinity": 1.69}, "gap": 4.43}, "one-shot HSE06": {"top": {"ionisation_energy": 6.54, "electron_affinity": 0.85}, "bottom": {"ionisation_energy": 6.9, "electron_affinity": 1.21}, "gap": 5.7}, "HSE06": {"top": {"ionisation_energy": 6.5, "electron_affinity": 0.9}, "bottom": {"ionisation_energy": 6.89, "electron_affinity": 1.29}, "gap": 5.6}}, "the_crystal's_edges": {"r²SCAN+rVV10": {"top": {"ionisation_energy": 5.86, "electron_affinity": 1.48}, "bottom": {"ionisation_energy": 6.23, "electron_affinity": 1.84}, "gap": 4.38}, "one-shot HSE06": {"top": {"ionisation_energy": 6.61, "electron_affinity": 1.0}, "bottom": {"ionisation_energy": 6.97, "electron_affinity": 1.37}, "gap": 5.61}, "HSE06": {"top": {"ionisation_energy": 6.59, "electron_affinity": 1.08}, "bottom": {"ionisation_energy": 6.98, "electron_affinity": 1.47}, "gap": 5.51}}}, "r²SCAN+rVV10_structure": {"about": "Coordinations are Hoppe's effective ones, with their weighted bond lengths. An anion's charge is Bader's, with its hydrogens'. A face's anions are those down to 1.2 Å under its outer layer of cations.", "space_group_within_0.05_A": "P1", "its_cut_leaves_two_like_faces": false, "the_crystal": {"coordination": 6.8, "bond_A": 2.148, "bader_charge_e": 2.68, "anions": ["4 O on 3 cations at 2.12 Å, -1.33 e", "4 O on 4 cations at 2.19 Å, -1.35 e"]}, "layers_of_cations_from_the_top": {"coordination": [6.7, 6.7], "bond_A": [2.147, 2.15], "bader_charge_e": [2.69, 2.69]}, "spacings_between_them_A": [2.531], "their_changes_from_the_crystal's_percent": [-0.5], "each_face's_anions_and_any_foreign_ones_inside": {"top": ["2 O on 3 cations at 2.11 Å, -1.32 e", "1 OH on 1 cation at 2.16 Å, -0.70 e", "2 OH on 2 cations at 2.20 Å, -0.69 e", "1 OH2 on 1 cation at 2.29 Å, -0.02 e"], "bottom": ["1 O on 2 cations at 2.02 Å, -1.29 e", "3 OH on 2 cations at 2.18 Å, -0.68 e"]}, "cell_A": [[5.062, 0.0, 0.0], [0.0, 5.273, 0.0], [0.0, 0.0, 21.2]], "fractional_positions": {"H": "0.9271 0.1467 0.6691; 0.4624 0.3002 0.6536; 0.9830 0.7489 0.6487; 0.8252 0.4970 0.6302; 0.3034 0.9427 0.6259; 0.2077 0.4983 0.3800; 0.7153 0.9012 0.3752; 0.4890 0.2377 0.3309", "O": "0.0050 0.5620 0.6393; 0.9772 0.0373 0.6350; 0.5362 0.3367 0.6128; 0.4473 0.8365 0.6097; 0.9280 0.3613 0.5208; 0.0541 0.8520 0.5161; 0.5392 0.7290 0.4946; 0.4513 0.2352 0.4929; 0.9261 0.1328 0.4062; 0.0871 0.6219 0.4002; 0.5719 0.7744 0.3754; 0.4338 0.2771 0.3732", "Zr": "0.7288 0.0317 0.5520; 0.2644 0.5381 0.5511; 0.7348 0.4576 0.4327; 0.2636 0.9663 0.4316"}}, "notes_on_the_results": {"doubts": ["Its polar shift is only rough, and can be off by up to 40% of the crystal's. It's taken from its middle cations' bonded anions alone, as the film is too thin or too rearranged for their whole cages.", "The bare film leaves this phase, so the energy of the change from it includes that, and is only rough. "]}, "run_times": ["a crystal's r²SCAN+rVV10 relaxation in VASP, with steps from PET-MAD, 2 runs (12 atoms): 274 to 1,361 s each on 16 vCPUs (AMD EPYC).", "a search of the faces with the learned potential PET-MAD, 5 runs (12 to 24 atoms): 195 to 436 s each on 16 vCPUs (AMD EPYC, Intel Xeon).", "a film's r²SCAN+rVV10 relaxation in VASP, with steps from PET-MAD, 6 runs (24 atoms): 173 to 218 s each on 16 vCPUs (AMD EPYC, Intel Xeon).", "relaxations with the learned potential PET-MAD, 3 runs (12 to 24 atoms): 21 to 31 s each on 8 vCPUs (AMD EPYC).", "a film's single points in VASP, in r²SCAN+rVV10, r²SCAN, PBEsol and the LDA, with Bader's charges by critic2 (24 atoms): 182 s on 16 vCPUs (Intel Xeon).", "a film's one-shot HSE06 single point in VASP, after one in r²SCAN+rVV10, 2 runs (12 to 24 atoms): 114 to 126 s each on 16 vCPUs (AMD EPYC, Intel Xeon).", "a film's HSE06 single point in VASP, after one in r²SCAN+rVV10, 2 runs (12 to 24 atoms): 417 to 539 s each on 16 vCPUs (AMD EPYC).", "a crystal's single points in VASP, in r²SCAN+rVV10, r²SCAN, PBEsol and the LDA, with Bader's charges by critic2 (12 atoms): 222 s on 8 vCPUs (AMD EPYC).", "a crystal's one-shot HSE06 single point in VASP, after one in r²SCAN+rVV10, 3 runs (12 atoms): 152 to 197 s each on 8 vCPUs (AMD EPYC).", "a crystal's HSE06 single point in VASP, after one in r²SCAN+rVV10 (12 atoms): 718 s on 16 vCPUs (AMD EPYC).", "a crystal's single points in VASP, in r²SCAN+rVV10, r²SCAN, PBEsol and the LDA, with Bader's charges by critic2, 2 runs (12 atoms): 179 to 240 s each on 16 vCPUs (AMD EPYC).", "a crystal's HSE06 single point in VASP, after one in r²SCAN+rVV10, 2 runs (12 atoms): 1,148 to 1,197 s each on 32 vCPUs (AMD EPYC).", "a film's r²SCAN+rVV10 relaxation in VASP, with steps from PET-MAD, 4 runs (12 atoms): 154 to 1,291 s each on 8 vCPUs (AMD EPYC, Intel Xeon).", "a film's single points in VASP, in r²SCAN+rVV10, r²SCAN, PBEsol and the LDA, with Bader's charges by critic2 (12 atoms): 173 s on 8 vCPUs (Intel Xeon).", "a molecule's r²SCAN+rVV10 relaxation in VASP, and its single points in the other functionals (3 atoms): 457 s on 16 vCPUs (AMD EPYC)."]}